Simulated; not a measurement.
{"formula": "BaCuScS3", "space_group": "Cmcm", "property": "point defect", "of": {"defect": "Ni on Sc's site"}, "method": {"name": "r²SCAN supercell at one k-point, searched from several starting structures in PBEsol, corrected for its size, and set against HSE06's band edges", "program": "VASP 6.6.1, with our DFT code for the band edges and the permittivity, and pydefect 0.10.1 for the correction", "known_error": "Twenty-nine levels of Ti to Cu, nearly all in tetrahedral semiconductors, were 0.2 eV from measured ones on average, but both in gaps of over 3.5 eV were 0.8 too high; formation energies were 0.5 eV off for Schottky and Frenkel pairs, nearly all in halides, and a like calculation of neutral oxygen vacancies was 0.8 eV off."}, "notes": ["Charges from +1 to −3 were calculated, in a supercell of 60 atoms whose images lie 9.8 Å apart. There, at one mean-value k-point, away from Γ, VASP relaxed 27 defect structures with PBEsol, and then, with r²SCAN, the best at each charge that the defect held. A relaxation stops, often at its first step in the second functional, once it is predicted to gain under 4 meV more in the first or 8 meV in the second, and that gain is counted. One that runs out of steps may have up to 50 meV left. The size correction (after Kumagai and Oba) uses a static permittivity of 13.6 to 19.8 by axis.", "Only the nearest neighbours are listed, so longer bonds may be left out.", "The remaining notes are on the crystal's structure and ground state.", "r²SCAN puts Cu's and Ag's filled d levels too high, so such a compound's gap is typically 0.6 to 1.1 eV too narrow, and can close."], "caution": "Some of these results are doubtful; see the notes after them.", "structure": {"cell": {"a": 3.894, "b": 13.446, "c": 9.804}, "sites": [["Ba", "4c", 0, 0.256, 0.25], ["Cu", "4c", 0, 0.5329, 0.25], ["Sc", "4a", 0, 0, 0], ["S", "4c", 0, 0.9375, 0.25], ["S", "8f", 0, 0.3732, 0.5544]], "relaxed_in": "r²SCAN", "starting_structure": "a calculated one from the Materials Project"}, "values": {"stable_charges": null, "transition_levels": null, "formation_energy_with_fermi_level_at_valence_band_top_eV": null, "formation_energy_with_fermi_level_in_mid_gap_eV": null}, "ground_state": {"method": "r²SCAN", "program": "our DFT code", "energy_above_hull_meV_per_atom": 0, "magnetic_order": "none"}, "notes_on_the_results": {"notes": ["The band edges are HSE06's, by our DFT code, 1.8 eV apart. Aligned by the mean electrostatic potential, HSE06's valence-band top lies 0.56 eV below r²SCAN's, and its conduction-band bottom 0.15 eV above r²SCAN's, whose gap is 1.06 eV with the supercell's settings. Unless it is said below, a deep level stays put while those edges move, so its depth changes by that edge's shift.", "The defect's levels aren't settled, since at a charge of −3 a run didn't finish or didn't settle.", "The study goes on without counting those runs of the defect, so none of the numbers below is settled. As the Fermi level rises through the gap, the defect's charge goes from +1 to −1. (+1/−1) isn't settled: at a charge of 0, a further hole may well be held like the one before it, but this method can't show by how much. Whatever that state's energy, the charges +1 and −1 cross 0.18 eV above the valence-band top and 1.59 eV below the conduction-band bottom, so the acceptor level is at least that deep. The charge of +1 may not be stable at all, since the state at a charge of 0 may lie lower.", "At a charge of −1, with two unpaired electrons and 79% of the atoms' spin on one Ni, it has 6 S at 2.51 to 2.62 Å and 4 Cu at 3.21 Å, where Sc had 6 S at 2.59 to 2.64 Å and 4 Cu at 3.16 Å. At a charge of +1, it has 6 S at 2.40 to 2.50 Å and 4 Cu at 3.17 Å, where Sc had 6 S at 2.59 to 2.64 Å and 4 Cu at 3.16 Å.", "Formation energy, not settled: 0.56 eV with the Fermi level in mid-gap (1.08 eV at the valence-band top and −0.33 eV at the conduction-band bottom), under the conditions of growth that favour the defect most, with chemical potentials, counted from the elements at 0 K, of −0.50 eV for Ni and −5.37 eV for Sc, in equilibrium with solid BaCu₃S₃ from Alexandria, solid BaS from the Materials Project and solid Ni₃S₄ from the Materials Project. Where the energy is below zero, the defect would form until it had moved the Fermi level.", "At a charge of −3 at least one starting structure didn't settle, or rearranged the whole cell, and is left out. Where Ni has a partly filled d or f shell, its levels are less sure, since r²SCAN misplaces such a shell.", "These further numbers aren't settled. By r²SCAN's own states, at +1, 0, −1, −2 and −3, (0/−1) lies 0.05 eV inside the valence band. A carrier in a wide orbital is counted from its band edge there, and moves with it from r²SCAN to HSE06. The energy of so spread a hole depends on the cell. At its one k-point, the perfect crystal's highest filled level lies 0.21 eV below the valence-band top."]}, "run_times": {"this_property": ["Our DFT code, r²SCAN single point (12 atoms, 48 k-points): 8 s on 4 vCPUs (AMD EPYC).", "Our DFT code, HSE06 single point with band energies (12 atoms, 81 k-points, bands at 1 k-point): 2.0 min on 16 vCPUs (AMD EPYC).", "Our DFT code, r²SCAN single point with band energies (12 atoms, 96 k-points, bands at 4 k-points): 14 s on 4 vCPUs (AMD EPYC).", "Our DFT code, r²SCAN DFPT Γ-point phonons, permittivity and Born charges with their ground state (12 atoms, 96 k-points, further k-points of its own for the field's response): 51 s on 16 vCPUs (AMD EPYC).", "pydefect, finite-size charge corrections, 26 runs: 2 to 3 s each on 4 vCPUs, summing to 61 s.", "Its runs, timed or not, include those on the perfect crystal, and any on an element, but not those behind its hull of competing phases."]}}